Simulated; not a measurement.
{"formula": "RbMnZrF7", "space_group": "Cmcm", "property": "electric field gradients and quadrupole couplings", "method": {"name": "r²SCAN+U (U = 1.7 eV on Mn)", "program": "dft", "known_error": "In our tests on 74 crystals, none a known magnet or with a U, 83 quadrupole couplings lay typically 10% from the measured ones, but small ones can be far off, and in four salts with nearly degenerate d orbitals Fe's Mössbauer splittings were mostly 1.6 to 3 times too large."}, "notes": ["The gradients are for atoms at rest. Vzz is the tensor's principal value of largest size. A coupling is the size of eQVzz/h, for the isotope's tabulated quadrupole moment Q (Stone, IAEA, INDC(NDS)-0833, 2021). A site's number counts its element's sites in the structure's order.", "The gradients are those of the magnetic state, whose order, uneven filling of the orbitals or slight distortion can give a site a gradient or an asymmetry that the structure's symmetry forbids. Where it makes a site's atoms differ, the largest is given. An NQR line leaves out the hyperfine field of that order, which would split it.", "The remaining notes are on the crystal's structure and ground state.", "A measured crystal that otherwise matches it is reported with a distortion to a lower symmetry, which the calculated one lacks.", "In our tests on five chlorides and bromides, the gap in r²SCAN with a U was up to 1.5 eV too narrow. We have tested no fluoride, whose gap may be several eV too narrow.", "r²SCAN+U can choose the wrong magnetic order, or give one to a crystal that really has none."], "caution": "Some of these results are doubtful; see the notes after them.", "structure": {"cell": {"a": 6.669, "b": 10.957, "c": 8.31}, "sites": [["Rb", "4a", 0, 0, 0], ["Mn", "4c", 0, 0.3083, 0.25], ["Zr", "4c", 0, 0.6917, 0.25], ["F", "4c", 0, 0.505, 0.25], ["F", "8f", 0, 0.2983, 0.5061], ["F", "8g", 0.1829, 0.8487, 0.25], ["F", "8g", 0.1984, 0.1419, 0.25]], "relaxed_in": "r²SCAN+U (U = 1.7 eV on Mn)", "starting_structure": "a measured one from the Crystallography Open Database"}, "values": {"sites": {"Rb": {"Vzz_1e21_V_per_m2": -4.77, "asymmetry": 0.63, "isotope": "87Rb", "quadrupole_coupling_size_MHz": 15.4, "highest_NQR_line_MHz": 8.2}, "Mn": {"Vzz_1e21_V_per_m2": -1.68, "asymmetry": 0.21, "Vzz_axis": "along a (towards a neighbouring F)", "isotope": "55Mn", "quadrupole_coupling_size_MHz": 13.4, "highest_NQR_line_MHz": 3.98}, "Zr": {"Vzz_1e21_V_per_m2": 3.34, "asymmetry": 0.05, "isotope": "91Zr", "quadrupole_coupling_size_MHz": 14.2, "highest_NQR_line_MHz": 4.26}, "F1": {"Vzz_1e21_V_per_m2": 7.77, "asymmetry": 0.81}, "F2": {"Vzz_1e21_V_per_m2": 5.79, "asymmetry": 0.08}, "F3": {"Vzz_1e21_V_per_m2": 4.53, "asymmetry": 0.34}, "F4": {"Vzz_1e21_V_per_m2": 4.13, "asymmetry": 0.55}}}, "ground_state": {"method": "r²SCAN+U", "program": "dft", "energy_above_hull_meV_per_atom": 0, "magnetic_order": "antiferromagnetic", "kind_of_order_is_decided_in_this_method": false}, "notes_on_the_results": {"notes": ["By Löwdin's projections, Mn's d orbitals hold 5.17 electrons, and dxy + dx²−y² − (dxz + dyz)/2 − dz² is −0.01, with z along the axis of Vzz. These counts move charge from anions to cations, so they compare only between sites with like neighbours, and to about 0.03 electron. A positive imbalance makes Vzz more positive, but uneven p orbitals, which aren't counted, often outweigh it.", "Where the asymmetry is near 1, Vzz's sign and axis say little.", "The remaining notes are on the crystal's structure and ground state.", "The crystal's relaxation began in space group P2_1/m with 20 atoms in the primitive cell, and ended within 0.03 Å of the higher symmetry of space group Cmcm.", "The magnetic order is undecided, since the lowest states are too close to rank with confidence.", "The gap depends on the order: in r²SCAN+U and on the same k-points, another state, with a net moment of 5.0 μB per formula unit, has a gap that is 0.28 eV narrower."]}, "run_times": {"this_property": ["r²SCAN+U single point with electric field gradients (40 atoms, 72 k-points, spin-polarised): 57 s on 16 vCPUs (AMD EPYC).", "r²SCAN+U single point (40 atoms, 72 k-points, spin-polarised): 79 s on 16 vCPUs (AMD EPYC).", "Together these used 36 vCPU-minutes."]}}